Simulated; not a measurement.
{"formula": "Cs2SeI2Br4", "space_group": "I4/mmm", "property": "spin–orbit splittings at the band edges", "method": {"name": "r²SCAN with spin–orbit coupling", "program": "dft", "known_error": "In our tests on 11 semiconductors with no atom heavier than tellurium, r²SCAN's split-off energies were typically 5% under the measured ones (in Carrier and Wei, arXiv:cond-mat/0403409), while its gaps are usually too narrow, and its spin splittings have had only one test against measurement (Sakano et al., arXiv:1205.3005)."}, "notes": ["The bands, and so the gap, were made self-consistent with spin–orbit coupling, with no atom moved.", "The crystal has an inversion, which with time reversal keeps every level twofold, so no band's spins are split.", "Coordinates of k are in the reciprocal axes of the conventional cell."], "caution": "The crystal's structure or ground state is in some doubt; see the notes after the results.", "values": {"r²SCAN_gap_without_the_coupling_eV": 0.63, "r²SCAN_gap_with_the_coupling_eV": 0.62, "valence_top_at": "zone-boundary point k = (0.5, 0, 0.5)", "conduction_bottom_at": "near k = (0, 0, 0.5)", "valence_spin_splitting_meV": 0, "valence_spin_splitting_coefficient_α_eV_Å": 0, "conduction_spin_splitting_meV": 0, "conduction_spin_splitting_coefficient_α_eV_Å": 0}, "structure": {"cell": {"a": 8.549, "c": 9.01}, "sites": [["Cs", "4d", 0, 0.5, 0.25], ["Se", "2a", 0, 0, 0], ["I", "4e", 0, 0, 0.3377], ["Br", "8h", 0.2138, 0.2138, 0]], "relaxed_in": "r²SCAN+rVV10", "starting_structure": "a calculated one from the Alexandria database"}, "ground_state": {"method": "r²SCAN+rVV10", "program": "dft", "energy_above_hull_meV_per_atom": 15, "magnetic_order": "none"}, "notes_on_the_results": {"notes": ["Without the coupling, neither edge is a threefold level that lies clear of the other bands, so no split-off energy is given.", "The remaining notes are on the crystal's structure and ground state.", "At its size, the gap in r²SCAN+rVV10 is typically 20 to 40% too narrow, by our tests, and can be under half the real one."]}, "run_times": {"this_property": ["r²SCAN single point, 2 runs (9 atoms): 12 s (3×3×3 k-mesh) and 16 s (5×5×5 k-mesh) on 4 vCPUs (Intel Xeon).", "r²SCAN single point with band energies, 3 runs (9 atoms, 3×3×3 k-mesh): from 19 s (bands at 31 k-points) to 23 s (bands at 32 k-points) on 4 vCPUs (Intel Xeon), summing to 62 s.", "r²SCAN+SOC single point with band energies (9 atoms, 3×3×3 k-mesh, with a search for the band edges over many further k-points): 36 s on 16 vCPUs (Intel Xeon).", "Together these used 16 vCPU-minutes."]}}